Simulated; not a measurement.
{"reaction": "Co(CO)2(NO)(PH3) → Co(CO)2(NO) + PH3", "what": "Loss of PH3 from dicarbonyl(nitrosyl)(phosphine)cobalt as a neutral molecule, in the gas", "ligands": {"CO": "carbonyl", "NO": "nitrosyl", "PH3": "phosphine"}, "about": "Each species is calculated as one uncharged molecule in vacuum, in its lowest form found, whatever its form in a real solid, liquid or vapour. Molecules are chosen to fill series, and some have never been made.", "series": ["Loss of L from Co(CO)2(NO)L as a neutral molecule, in the gas"], "method": {"program": "The DFT code, in Gaussian basis sets, with all electrons and scalar relativity (X2C).", "structures": "Shapes, conformers and spins were searched with the learned potential OrbMol-v2. The lowest few of each spin were then relaxed in PBE0-D3(BJ), which also gave the harmonic vibrations. That used x2c-TZVPPall on C and H, and the energies' basis on other atoms.", "energies": "Single points on those structures, each with a search for lower electronic states, in x2c-TZVPPall (quadruple zeta from K on) with added diffuse functions, and with no counterpoise correction. Open shells are unrestricted, and so is a singlet where that lowers it. Each species has the spin that is lowest in ωB97M-V, which is the main method. ωB97M(2) is a double hybrid. Its second-order term can fail badly for a partly filled d shell, above all in the first row.", "thermal_terms": "An ideal gas at 1 bar, of rigid rotors with PBE0-D3(BJ)'s unscaled harmonic vibrations. The entropy of modes under about 100 cm⁻¹ is damped by Grimme's formula. Only one conformer counts, so entropies and free energies of floppy molecules are rough. All the methods share these terms, and the spin–orbit shift.", "charges_and_bond_orders": "Intrinsic charges and spin populations come from the DFT code's own form of intrinsic atomic orbitals, and bond orders are Wiberg–Mayer indices in similar orbitals.", "spin_orbit_coupling": "Only degenerate radicals' first-order lowering is counted, from their PBE0 orbitals, or for a free atom from the DFT code's built-in PBE atom."}, "check_against_measurements": "On 25 measured binding enthalpies of neutral ligands (mostly CO on transition metals, and amines and ethers on group 13), ωB97M-V is off by a mean of 13 kJ/mol (12%), and misses the marks that were set beforehand. Its changes between like molecules are 52% off, and 23 of the 27 clear ones have the right sign. The other methods' mean errors are PBE0-D3(BJ) 14% (a miss), r²SCAN-D4 17% (a miss), ωB97M(2) 27% (a miss), CCSD(T) 9.9% on 18. CCSD(T)'s leaves out 2 cases with a free Cu atom or opposed spins, withheld by a rule made after this check showed that such values can be far off.", "check_of_the_search": "Of 139 random reactions that were searched again, with 2.5 times the effort and other random starts, 0 of 263 species and 2 of 32 saddles came out over 4 kJ/mol lower. The largest fall in a barrier was 41 kJ/mol (13%). The reaction enthalpies moved by a mean of 0.1 kJ/mol (0.04%). That leaves out 1 whose repeat hadn't ended.", "doubts": ["Some of these results are doubtful; see the notes after them."], "products_less_reactants": {"enthalpy_at_298_K_kJ_per_mol": {"ωB97M-V": 103.9, "PBE0-D3(BJ)": 122.3, "r²SCAN-D4": 155.4, "ωB97M(2)": 231.9}, "agreement": "The 4 values agree on its sign. They span 128 kJ/mol, or 123% of ωB97M-V's.", "no_value": {"CCSD(T)": "A species has opposed spins, which this run wasn't set up to hold."}, "its_parts_kJ_per_mol": {"ωB97M-V electronic energy": 113.9, "spin–orbit shift": 0.0, "PBE0-D3(BJ) zero-point energy": -12.5, "heating to 298 K": 2.5}, "PBE0-D3(BJ)_entropy_at_298_K_J_per_mol_K": 154, "ωB97M-V_Gibbs_energy_at_1_bar_kJ_per_mol": {"298 K": 58, "500 K": 25, "700 K": -7}, "D3(BJ)_dispersion's_part_of_PBE0's_value_kJ_per_mol": 12.2}, "the_broken_bond_in_PBE0-D3(BJ)": {"ligand": "PH3", "distances_Å": {"Co–P": 2.191}, "bond_order": 0.37, "relaxed_force_constant_N_per_m": 129, "ligand's_intrinsic_charge_e": 0.13, "ligand's_Bader_charge_e": 0.16, "electronic_energy_to_part_the_unrelaxed_fragments_kJ_per_mol": 146, "their_relaxation_afterwards_kJ_per_mol": {"the rest": -12, "the ligand": -3}}, "ceilings_on_the_rate": {"method": "A rough ceiling, as no path was searched: the equilibrium constant, times the rate at which the two products would rejoin if every collision of hard spheres 5 Å across did so, and at most kT/h. A barrier to rejoining, a change of spin or the need to line up makes the real rate lower, perhaps by powers of ten. It's the forward rate alone, in the high-pressure limit, so a small molecule at a reactor's pressure can be far slower, and a surface far faster. The rates aren't checked against measurements, and an error of 10 kJ/mol changes one 8-fold at 300 °C. The methods share their entropies, whose error can be tenfold too, and isn't in the spread.", "200 °C": {"log10_of_the_rate_per_s": {"ωB97M-V": 6.6, "PBE0-D3(BJ)": 4.6, "r²SCAN-D4": 0.9, "ωB97M(2)": -7.5}, "spread_across_methods_in_powers_of_ten": 14.1, "in_ωB97M-V": {"set_by": "the products' parting", "ΔH_kJ_per_mol": 102, "log10_of_the_prefactor_of_exp(−ΔH/RT)_per_s": 17.9}}, "300 °C": {"log10_of_the_rate_per_s": {"ωB97M-V": 8.6, "PBE0-D3(BJ)": 7.0, "r²SCAN-D4": 3.9, "ωB97M(2)": -3.0}, "spread_across_methods_in_powers_of_ten": 11.7, "in_ωB97M-V": {"set_by": "the products' parting", "ΔH_kJ_per_mol": 101, "log10_of_the_prefactor_of_exp(−ΔH/RT)_per_s": 17.9}}, "400 °C": {"log10_of_the_rate_per_s": {"ωB97M-V": 10.0, "PBE0-D3(BJ)": 8.6, "r²SCAN-D4": 6.0, "ωB97M(2)": 0.1}, "spread_across_methods_in_powers_of_ten": 9.9, "in_ωB97M-V": {"set_by": "the products' parting", "ΔH_kJ_per_mol": 100, "log10_of_the_prefactor_of_exp(−ΔH/RT)_per_s": 17.8}}}, "species": [{"species": "Co(CO)2(NO)(PH3)", "name": "dicarbonyl(nitrosyl)(phosphine)cobalt", "formula": "C2H3CoNO3P", "spin": "singlet", "⟨S²⟩_in_ωB97M-V": 0.584, "starts_relaxed": {"by the learned potential": 16, "by DFT, until clearly higher": 2}, "in_PBE0-D3(BJ)": {"bonds_to_the_centre": [{"ligand": "CO", "count": 2, "distances_Å": {"Co–C": 1.787}, "bond_order": 0.72, "relaxed_force_constant_N_per_m": 248, "ligand's_intrinsic_charge_e": -0.21}, {"ligand": "NO", "count": 1, "distances_Å": {"Co–N": 1.649}, "bond_order": 1.03, "relaxed_force_constant_N_per_m": 318, "ligand's_intrinsic_charge_e": -0.31}, {"ligand": "PH3", "count": 1, "distances_Å": {"Co–P": 2.191}, "bond_order": 0.37, "relaxed_force_constant_N_per_m": 129, "ligand's_intrinsic_charge_e": 0.13}], "angles_degrees": {"C–Co–C": [102], "C–Co–N": [119], "C–Co–P": [101], "N–Co–P": [113]}, "centre's_charge_e": {"intrinsic": 0.6, "Bader": 0.59}, "centre's_intrinsic_spin_population": 0.86, "dipole_moment_D": 3.25, "highest_filled_level_eV": -6.53, "orbital_gap_eV": 4.99, "zero_point_energy_kJ_per_mol": 136.4, "entropy_at_298_K_J_per_mol_K": 426, "strongest_harmonic_infrared_bands_[cm⁻¹,km/mol]": [[1025, 192], [1905, 1261], [2104, 1058], [2145, 567], [2446, 108]], "atoms_Å": "Co 0.000 0.000 0.000; C -0.995 -1.443 -0.349; O -1.651 -2.350 -0.555; C -0.109 0.915 -1.531; O -0.197 1.516 -2.493; N -0.250 0.805 1.417; O -0.439 1.372 2.407; P 2.019 -0.835 -0.158; H 2.478 -1.405 -1.365; H 3.135 -0.003 0.075; H 2.413 -1.893 0.691"}}, {"species": "Co(CO)2(NO)", "name": "dicarbonyl(nitrosyl)cobalt", "formula": "C2CoNO3", "spin": "singlet", "⟨S²⟩_in_ωB97M-V": 1.048, "starts_relaxed": {"by the learned potential": 16, "by DFT, until clearly higher": 6}, "in_PBE0-D3(BJ)": {"bonds_to_the_centre": [{"ligand": "CO", "count": 2, "distances_Å": {"Co–C": 1.808}, "bond_order": 0.74, "relaxed_force_constant_N_per_m": 226, "ligand's_intrinsic_charge_e": -0.16}, {"ligand": "NO", "count": 1, "distances_Å": {"Co–N": 1.682}, "bond_order": 0.94, "relaxed_force_constant_N_per_m": 304, "ligand's_intrinsic_charge_e": -0.35}], "angles_degrees": {"C–Co–C": [108], "C–Co–N": [121]}, "centre's_charge_e": {"intrinsic": 0.67, "Bader": 0.75}, "centre's_intrinsic_spin_population": 1.34, "dipole_moment_D": 1.57, "highest_filled_level_eV": -6.55, "orbital_gap_eV": 3.68, "zero_point_energy_kJ_per_mol": 61.1, "entropy_at_298_K_J_per_mol_K": 370, "strongest_harmonic_infrared_bands_[cm⁻¹,km/mol]": [[396, 42], [469, 74], [1877, 1024], [2114, 1407], [2177, 461]], "atoms_Å": "Co 0.000 0.000 0.000; C -0.309 1.130 -1.377; O -0.464 1.918 -2.178; C 1.664 -0.680 -0.195; O 2.744 -1.023 -0.256; N -0.623 0.320 1.529; O -0.992 0.613 2.592"}}, {"species": "PH3", "name": "phosphine", "formula": "H3P", "smiles": "P", "spin": "singlet"}], "notes_on_the_results": {"doubts": ["Without the double hybrid the functionals' values of the reaction energy still span 52 kJ/mol, and no CCSD(T) decides between them.", "The reaction energy by ωB97M(2) lies 76 kJ/mol outside the range of ωB97M-V, PBE0-D3(BJ) and r²SCAN-D4. Either side may be wrong, as where one determinant describes a species badly.", "In ωB97M-V, Co(CO)2(NO)(PH3) is a mixture of spins (⟨S²⟩ is 0.58, against 0.00 for a pure singlet), and its energy isn't corrected for that.", "The DFT code warned of Co(CO)2(NO)(PH3) in r²SCAN-D4 (changed spin), so that method's value is less sure.", "In ωB97M-V, Co(CO)2(NO) is a mixture of spins (⟨S²⟩ is 1.05, against 0.00 for a pure singlet), and its energy isn't corrected for that.", "The DFT code warned of Co(CO)2(NO) in r²SCAN-D4 (changed spin), so that method's value is less sure."]}, "run_times": ["search over shapes, conformers and spins, with the learned potential OrbMol-v2, 3 runs (4 to 11 atoms): 8 to 66 s each on 4 vCPUs (AMD EPYC).", "PBE0-D3(BJ) relaxations and vibrations, in the DFT code (11 atoms): 810 s on 8 vCPUs (AMD EPYC).", "single points in four functionals, with PBE0's charges and bond orders, in the DFT code (11 atoms): 286 s on 8 vCPUs (AMD EPYC).", "PBE0-D3(BJ) relaxations and vibrations, in the DFT code, 2 runs (4 to 7 atoms): 8 to 2,019 s each on 4 vCPUs (AMD EPYC).", "single points in four functionals, with PBE0's charges and bond orders, in the DFT code, 2 runs (4 to 7 atoms): 8 to 264 s each on 4 vCPUs (AMD EPYC).", "CCSD(T) in a triple-zeta basis, and MP2 in a quadruple-zeta one, in the DFT code, 2 runs (11 atoms): 507 to 726 s each on 16 vCPUs (AMD EPYC, Intel Xeon).", "CCSD(T) in a triple-zeta basis, and MP2 in a quadruple-zeta one, in the DFT code, 2 runs (7 atoms): 243 to 324 s each on 8 vCPUs (AMD EPYC).", "CCSD(T) in a triple-zeta basis, and MP2 in a quadruple-zeta one, in the DFT code (4 atoms): 4 s on 4 vCPUs (AMD EPYC).", "PBE0-D3(BJ) single points of the two unrelaxed fragments, in the DFT code (7 atoms): 60 s on 4 vCPUs (AMD EPYC)."]}